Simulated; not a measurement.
{"formula": "AgCu2SbSe4", "space_group": "I-42m", "property": "relaxed structure and formation energy", "method": {"name": "r²SCAN", "program": "dft", "known_error": "On compounds other than oxides and halides in our tests, it missed measured formation enthalpies by 0.06 eV per atom and volumes by 1.6% on average. Its competing phases and elements may have used any of our builds. Put on one zero, their energies agreed within 0.13 meV per atom in nine of ten, but about one magnetic run in fifty ended in another state."}, "notes": ["A learned potential took the relaxation's first steps, and DFT finished it. No distortion of lower symmetry was looked for, except any that an order of spins or orbitals brings, so the crystal may be unstable against one.", "The values with spin–orbit coupling rest on a further run, with no atom moved. All the others leave it out.", "The hull is built from a list of measured and predicted phases of these elements, in the same method. Most of those were relaxed by a learned potential and then loosely by DFT, which in a few left the potential's cell as it was.", "In our tests the cohesive energies of 22 transition metals missed by 0.4 eV per atom on average, and a compound carries its elements' errors in proportion.", "The formation energy is relative to fcc Ag, fcc Cu, rhombohedral Sb and trigonal Se.", "Our list of phases has no other structure of this formula, so none was compared.", "r²SCAN puts Cu's and Ag's filled d levels too high, so such a compound's gap is typically 0.6 to 1.1 eV too narrow, and can close."], "caution": "Some of these results are doubtful; see the notes after them.", "structure": {"cell": {"a": 5.849, "c": 11.297}, "sites": [["Ag", "2a", 0, 0, 0], ["Cu", "4d", 0, 0.5, 0.25], ["Sb", "2b", 0, 0, 0.5], ["Se", "8i", 0.245, 0.245, 0.3594]], "relaxed_in": "r²SCAN", "before_relaxation": {"source": "a calculated one from the Alexandria database", "space_group": "I-42m", "cell": {"a": 5.902, "c": 11.465}, "sites": [["Ag", "2a", 0, 0, 0], ["Cu", "4d", 0, 0.5, 0.25], ["Sb", "2b", 0, 0, 0.5], ["Se", "8i", 0.247, 0.247, 0.3589]]}}, "values": {"formation_energy_eV_per_atom": -0.208, "energy_above_hull_meV_per_atom": 15, "cohesive_energy_eV_per_atom": 3.12, "band_gap_eV": 0.0, "states_at_fermi_level_per_eV_per_atom": 0.05, "unenhanced_sommerfeld_coefficient_mJ_per_K2_per_mol_of_atoms": 0.12, "density_g_per_cm3": 5.78, "volume_Å3_per_atom": 24.16, "magnetic_order": "none", "formation_energy_with_spin_orbit_eV_per_atom": -0.205, "band_gap_with_spin_orbit_eV": 0.0, "states_at_fermi_level_with_spin_orbit_per_eV_per_atom": 0.04, "dimensions_of_bonding": 3, "is_polar": false, "nearest_neighbours_Å": {"Cu–Se": 2.41, "Sb–Se": 2.58, "Ag–Se": 2.64}, "neighbours": {"Ag": "4 Se at 2.64 Å [AgSe₄ tetrahedron]", "Cu": "4 Se at 2.41 Å [CuSe₄ tetrahedron, angles 105 to 118°]", "Sb": "4 Se at 2.58 Å [SbSe₄ tetrahedron, angles 104 to 112°]", "Se": "2 Cu at 2.41 Å, 1 Sb at 2.58 Å and 1 Ag at 2.64 Å"}, "lowest_mixture_of_other_formulas": [{"formula": "CuSe", "space_group": "P-3m1", "share_of_atoms": 0.5, "formation_energy_eV_per_atom": -0.203, "structure_is_from": "our own calculations"}, {"formula": "AgSbSe2", "space_group": "C2/c", "share_of_atoms": 0.5, "formation_energy_eV_per_atom": -0.242, "structure_is_by_analogy": true}], "energy_above_that_mixture_meV_per_atom": 15}, "notes_on_the_results": {"notes": ["The states at the Fermi level are averaged over about 0.1 eV. Its bands overlap so little that this average may be what gives it most of them, so they and the Sommerfeld coefficient are only rough.", "Through its 4 Se, Ag shares corners with 8 Cu and 4 Sb. Through its 4 Se, Cu shares corners with 4 Ag, 4 Cu (Cu–Se–Cu 118°) and 4 Sb. Through its 4 Se, Sb shares corners with 4 Ag and 8 Cu.", "No lower state came from starting with parallel spins.", "It has no gap, as the valence and conduction bands overlap, by at least 0.06 eV.", "With spin–orbit coupling it has no gap, as the valence and conduction bands overlap by at least 0.07 eV. Without it there is none, as they overlap by at least 0.06 eV. The two overlaps come from different k-points, so a change in them needn't all be the coupling's."]}, "run_times": {"relaxation_and_ground_state": ["The learned potential PET-MAD, first guess at the structure, which DFT may not use (8 atoms): 16 s on 4 vCPUs (AMD EPYC).", "r²SCAN single point, 5 runs (8 atoms): from 13 s (75 k-points, spin-polarised) to 31 s (200 k-points, spin-polarised, light settings) on 4 vCPUs, summing to 96 s.", "r²SCAN relaxation (8 atoms, 200 k-points, 4 steps): 26 s on 4 vCPUs (Intel Xeon).", "r²SCAN single point with band energies, 3 runs (8 atoms, 245 k-points): from 13 s (bands at 11 k-points) to 28 s (bands at 105 k-points) on 4 vCPUs (AMD EPYC), summing to 55 s.", "r²SCAN single point with band energies (8 atoms, 245 k-points, bands at 336 k-points): 21 s on 16 vCPUs (AMD EPYC).", "r²SCAN single point with density of states (8 atoms, 5×5×5 k-mesh, 10×10×10 k-mesh for the density of states): 27 s on 4 vCPUs (AMD EPYC).", "r²SCAN+SOC single point with density of states (8 atoms, 5×5×5 k-mesh, 10×10×10 k-mesh for the density of states): 67 s on 16 vCPUs (AMD EPYC).", "r²SCAN+SOC single point with band energies (8 atoms, 5×5×5 k-mesh, bands at 10 k-points): 14 s on 16 vCPUs (Intel Xeon).", "Together these used 42 vCPU-minutes."]}}